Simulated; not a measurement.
{"formula": "Dy12Mn5C15", "space_group": "P-62m", "property": "Bader charges", "method": {"name": "r²SCAN, with Bader's analysis of the density", "program": "our DFT code", "known_error": "In our tests on ten compounds of lanthanides with 4f in the core, our DFT code's charge on the lanthanide was 0.03 to 0.08 e higher than VASP's, and no other element's differed by more."}, "notes": ["Sites are numbered by element in the order of the structure's list, and are given only where an element's atoms differ by 0.05 e or more.", "A Bader charge is not an oxidation state: in a salt it's usually smaller, and in an alloy it also counts how the atoms share the space.", "Our own script averages the atoms' charges, and gives any maximum of the density on a bond between two like atoms of a non-metal or metalloid to those atoms.", "Electrons between the atoms, as in an electride, count as an atom's unless the density has a maximum there.", "The remaining notes are on the crystal's structure and ground state.", "Dy is calculated as trivalent, with its 4f electrons held in the core, so their moment and levels are left out. Its PAW file is pslibrary's, regenerated with an added f projector that was set by agreement with VASP.", "r²SCAN can give a metal moments that are too large, or that the real one lacks, and can choose the wrong order."], "structure": {"cell": {"a": 10.454, "c": 5.054}, "sites": [["Dy", "3f", 0.2069, 0, 0], ["Dy", "3f", 0.5716, 0, 0], ["Dy", "6k", 0.1858, 0.4557, 0.5], ["Mn", "2c", "1/3", "2/3", 0], ["Mn", "3g", 0.8461, 0, 0.5], ["C", "3g", 0.2057, 0, 0.5], ["C", "3g", 0.5445, 0, 0.5], ["C", "3g", 0.6728, 0, 0.5], ["C", "6j", 0.1967, 0.4778, 0]], "relaxed_in": "r²SCAN", "starting_structure": "a calculated one from the Materials Project"}, "values": {"mean_charges_e": {"Dy": 1.68, "Mn": 0.44, "C": -1.49}, "charges_of_unlike_sites_e": {"Dy1": 1.61, "Dy2": 1.8, "Dy3": 1.65, "Mn1": 0.49, "Mn2": 0.41, "C1": -1.8, "C2": -1.1, "C3": -1.14, "C4": -1.7}, "mean_basin_volumes_Å3": {"Dy": 15.9, "Mn": 14.5, "C": 14.4}}, "ground_state": {"method": "r²SCAN", "program": "our DFT code", "energy_above_hull_meV_per_atom": 0, "magnetic_order_without_4f_moments": "ferrimagnetic"}, "run_times": {"this_property": ["Our DFT code, r²SCAN single point with Bader charges (32 atoms, 250 k-points, spin-polarised): 3.1 min on 16 vCPUs (AMD EPYC)."]}}